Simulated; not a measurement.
{"formula": "BaReH9", "space_group": "P6_3/mmc", "property": "Seebeck coefficient against doping and temperature", "of": {"carriers": "holes"}, "method": {"name": "Boltzmann equation at a constant relaxation time, on r²SCAN's bands with spin–orbit coupling", "program": "The DFT code and BoltzTraP2 26.3.1", "known_error": "In our only tests with gaps over 1 eV in r²SCAN, on three oxides and TiCoSb, whose gaps reach 2.2 eV, it fell short of all 14 measured coefficients, typically by a third. Our checks add no k-points between the lines that a note describes, so a value can occasionally be off by several times what they show, above all where many bands cross near an edge, as in a supercell."}, "notes": ["Each mass is that of one parabolic band with as many holes and the same conductivity or Seebeck coefficient.", "The values without an axis are for grains of all orientations side by side.", "While one sign of carrier conducts, the coefficient depends on how the relaxation time changes with energy, and not on its length. The second set of values has scattering in proportion to the density of states, which in doped crystals missed measurements by more, nearly always falling short, and sometimes had the wrong sign.", "Doping only moves the Fermi level in the static crystal's bands, which is crude at 10²¹ per cm³. Phonon drag and polarons are left out, and whether the crystal can be so doped or so heated isn't calculated.", "The remaining notes are on the crystal's structure and ground state.", "The gap in r²SCAN is typically 20 to 30% too narrow, by our tests.", "With spin–orbit coupling a gap in r²SCAN is usually too narrow, so it needn't be nearer the real one than the gap without."], "values": {"net_doping_per_cm3": [1e+18, 1e+19, 1e+20, 1e+21], "seebeck_coefficient_microvolt_per_K": {"300 K": [459, 266, 110, 54], "600 K": [580, 384, 206, 97], "900 K": [665, 467, 279, 133]}, "seebeck_coefficient_with_scattering_by_density_of_states_microvolt_per_K": {"300 K": [395, 203, null, null], "600 K": [492, 296, 115, null], "900 K": [561, 364, 174, 32]}, "seebeck_coefficient_by_axis_microvolt_per_K": {"a": {"300 K": [453, 260, 103, 51], "600 K": [569, 373, 195, 93], "900 K": [653, 456, 269, 127]}, "c": {"300 K": [471, null, null, null], "600 K": [599, 402, 223, null], "900 K": [681, 484, 294, null]}}, "conductivity_over_relaxation_time_1e18_per_ohm_m_s": {"300 K": [0.031, 0.31, 2.5, null], "600 K": [0.024, 0.23, 2.1, 15], "900 K": [0.018, 0.18, 1.7, 13]}, "conductivity_over_relaxation_time_by_axis_1e18_per_ohm_m_s": {"a": {"300 K": [0.032, 0.31, 2.4, 13], "600 K": [0.022, 0.22, 1.9, 12], "900 K": [0.016, 0.16, 1.5, 11]}, "c": {"300 K": [0.031, null, 2.7, null], "600 K": [0.026, 0.26, 2.5, null], "900 K": [0.022, 0.22, 2.1, null]}}, "fermi_level_below_the_valence_band_top_eV": {"300 K": [-0.07, -0.01, 0.08, 0.27], "600 K": [-0.22, -0.09, 0.04, 0.25], "900 K": [-0.39, -0.21, -0.03, 0.21]}, "conductivity_mass_in_electron_masses": {"300 K": [0.9, 0.92, 1.1, null], "600 K": [1.2, 1.2, 1.3, 1.9], "900 K": [1.5, 1.6, 1.6, 2.2]}, "seebeck_mass_in_electron_masses": {"300 K": [0.77, 0.78, 0.87, 1.8], "600 K": [0.98, 0.99, 1.1, 1.7], "900 K": [1.3, 1.3, 1.3, 1.7]}, "highest_power_factor_over_relaxation_time_1e10_W_per_m_K2_s": {"300 K": null, "600 K": 14, "900 K": 22}, "doping_at_that_power_factor_per_cm3": {"300 K": null, "600 K": 1e+21, "900 K": 9e+20}, "seebeck_coefficient_at_that_power_factor_microvolt_per_K": {"300 K": null, "600 K": 98, "900 K": 137}, "with_a_coefficient_of_at_least_100_microvolt_per_K": {"highest_power_factor_over_relaxation_time_1e10_W_per_m_K2_s": {"300 K": null, "600 K": 14}, "doping_at_that_power_factor_per_cm3": {"300 K": null, "600 K": 9e+20}, "seebeck_coefficient_at_that_power_factor_microvolt_per_K": {"300 K": null, "600 K": 101}}, "gap_of_these_bands_eV": 4.07}, "structure": {"cell": {"a": 5.202, "c": 9.664}, "sites": [["Ba", "2a", 0, 0, 0], ["Re", "2c", "1/3", "2/3", 0.25], ["H", "6h", 0.1493, 0.2986, 0.25], ["H", "12k", 0.4672, 0.9344, 0.1262]], "relaxed_in": "r²SCAN", "starting_structure": "a calculated one from the Materials Project"}, "ground_state": {"method": "r²SCAN", "program": "dft", "energy_above_hull_meV_per_atom": 0, "magnetic_order": "none"}, "notes_on_the_results": {"notes": ["The bands have a gap of 4.07 eV, against a gap of 4.32 eV without spin–orbit coupling.", "Within 0.3 eV of their top, the valence bands have maxima at Γ (one valley) and at Γ (one valley, 0.20 eV lower).", "The sums count the calculated bands' states within 1.2 eV of the band edges, with BoltzTraP2's limit on the Fermi function's argument (fd._FD_XMAX) set to 60. For the second set, our script finds the mean squared velocity at each energy in bins of 0.005 meV, on up to eight randomly shifted k-meshes.", "BoltzTraP2 interpolated the bands from 126 k-points that symmetry leaves distinct, and misses further points near the edges by about 1 meV. The crystal's lattice planes lie up to 9.7 Å apart, so each k-point near a band edge was put on a line of 16 across the zone, at right angles to those planes. As a check, the sums were repeated with lines of half as many, and with a Fourier series that is smoother from one line to the next, each time with other random shifts. That changes the given tables of Seebeck coefficients and conductivities by 5% or less, with a coefficient's size taken as at least 86 μV/K and at most 500. Any that it changes by over 5%, or doesn't give, is null, as is an axis's coefficient wherever its conductivity is. So is any mass or power factor that rests on one, or itself changes by over 10%, or whose best doping isn't settled.", "The highest power factor is sought among the dopings of 10¹⁷ to 10²¹ per cm³ that give the coefficient the carriers' own sign, and leave the Fermi level within 0.5 eV of the gap. At 600 K its coefficient is under 100 μV/K in size, so the carriers' own conduction of heat would leave a poor thermoelectric."]}, "run_times": {"this_property": ["r²SCAN+SOC single point with band energies, 2 runs (22 atoms, 75 k-points): 9 s (bands at 24 k-points) and 13 s (bands at 49 k-points) on 16 vCPUs (AMD EPYC).", "r²SCAN+SOC single point with band energies (22 atoms, 75 k-points, bands at 79 k-points): 32 s on 16 vCPUs (Intel Xeon).", "BoltzTraP2, band interpolation and Boltzmann transport, 3 runs (22 atoms, 9 bands): from 11 s to 17 s (both of those: 126 irreducible k-points) on 4 vCPUs (AMD EPYC), summing to 40 s.", "BoltzTraP2, band interpolation and search for valleys (22 atoms, 9 bands, 53 irreducible k-points): 2 s on 4 vCPUs (Intel Xeon).", "Together these used 17 vCPU-minutes."]}}